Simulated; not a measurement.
{"formula": "Fe2Pd(P2O7)2", "space_group": "P2_1/c", "property": "relaxed structure and formation energy", "method": {"name": "r²SCAN+U (U = 2.5 eV on Fe)", "program": "dft", "known_error": "On oxides and halides with a U in our tests, it missed measured formation enthalpies by 0.03 eV per atom and volumes by 1% on average. Its competing phases and elements may have used any of our builds. Put on one zero, their energies agreed within 0.13 meV per atom in nine of ten, but about one magnetic run in fifty ended in another state."}, "notes": ["A learned potential took the relaxation's first steps, and DFT finished it. No distortion of lower symmetry was looked for, except any that an order of spins or orbitals brings, so the crystal may be unstable against one.", "The hull is built from a list of measured and predicted phases of these elements, in the same method. Most of those were relaxed by a learned potential and then loosely by DFT, which in a few left the potential's cell as it was.", "The energies of the metals with a U, and of O₂, F₂ and Cl₂, each have a shift that is fitted to measured formation enthalpies.", "A label such as P1 counts that element's sites, in the structure's order.", "Our list of phases has no other structure of this formula, so none was compared.", "Its gap is called direct or indirect in the zone of the magnetic cell, which is twice as large as the crystal's primitive cell and folds its bands.", "In our tests on oxides, the gap in r²SCAN with a U missed measured ones by 0.5 eV on average, and was about as often too wide as too narrow.", "r²SCAN+U can choose the wrong magnetic order, or give one to a crystal that really has none."], "structure": {"cell": {"a": 6.672, "b": 5.213, "c": 17.014, "beta": 110.92}, "sites": [["Fe", "4e", 0.2193, 0.2529, 0.3792], ["Pd", "2a", 0, 0, 0], ["P", "4e", 0.1134, 0.2455, 0.6685], ["P", "4e", 0.4494, 0.2253, 0.5939], ["O", "4e", 0.0185, 0.525, 0.8796], ["O", "4e", 0.0337, -0.0052, 0.1222], ["O", "4e", 0.1347, 0.228, 0.2585], ["O", "4e", 0.2622, 0.21, 0.0106], ["O", "4e", 0.3507, 0.2209, 0.6669], ["O", "4e", 0.3782, 0.5747, 0.3824], ["O", "4e", 0.4744, 0.0441, 0.4114]], "relaxed_in": "r²SCAN+U (U = 2.5 eV on Fe)", "before_relaxation": {"source": "a guess, made by putting other elements into another crystal's structure, and relaxing or resizing it with learned potentials", "space_group": "P2_1/c", "cell": {"a": 6.722, "b": 5.273, "c": 17.106, "beta": 110.92}, "sites": [["Fe", "4e", 0.2202, 0.249, 0.3776], ["Pd", "2a", 0, 0, 0], ["P", "4e", 0.112, 0.2437, 0.6678], ["P", "4e", 0.4488, 0.2332, 0.5931], ["O", "4e", 0.0166, 0.5205, 0.8765], ["O", "4e", 0.0252, 0.003, 0.1208], ["O", "4e", 0.1398, 0.2296, 0.2581], ["O", "4e", 0.2593, 0.2115, 0.0103], ["O", "4e", 0.3458, 0.2246, 0.6645], ["O", "4e", 0.388, 0.56, 0.3846], ["O", "4e", 0.4645, 0.0279, 0.4092]]}}, "values": {"formation_energy_eV_per_atom": -2.129, "energy_above_hull_meV_per_atom": 0, "band_gap_eV": 1.95, "gap_is_direct": true, "least_direct_gap_eV": 1.95, "density_g_per_cm3": 3.4, "volume_Å3_per_atom": 13.16, "magnetic_order": "antiferromagnetic", "kind_of_order_is_decided_in_this_method": true, "net_moment_μB_per_formula_unit": 0.0, "dimensions_of_bonding": 3, "is_polar": false, "nearest_neighbours_Å": {"P–O": 1.49, "Fe–O": 1.93, "Pd–O": 2.01}, "neighbours": {"Fe": "6 O at 1.93 to 2.16 Å [FeO₆ octahedron, uneven bonds, angles 77 to 99°]", "Pd": "4 O (2 at 2.01 and 2 at 2.02 Å) [PdO₄ square, angles 82 to 98°]", "P1 and P2": "4 O at 1.49 to 1.60 Å", "O1, O3, O6 and O7": "1 P at 1.49 to 1.51 Å and 1 Fe at 1.93 to 1.98 Å (P–O–Fe 142 to 166°)", "O2 and O4": "1 P at 1.55 to 1.56 Å, 1 Pd at 2.01 to 2.02 Å and 1 Fe at 2.10 to 2.16 Å", "O5": "2 P at 1.60 Å (134° apart)"}, "shortest_distances_of_other_pairs_Å": {"Fe–Pd": 3.19}, "lowest_mixture_of_other_formulas": [{"formula": "Fe4(P2O7)3", "space_group": "P2_1/c", "share_of_atoms": 0.492, "formation_energy_eV_per_atom": -2.243, "structure_is_from": "the Materials Project"}, {"formula": "FeP3O9", "space_group": "Cc", "share_of_atoms": 0.413, "formation_energy_eV_per_atom": -2.302, "structure_is_from": "the Materials Project"}, {"formula": "PdO", "space_group": "P4_2/mmc", "share_of_atoms": 0.095, "formation_energy_eV_per_atom": -0.66, "structure_is_from": "the Materials Project"}], "energy_above_that_mixture_meV_per_atom": -12}, "notes_on_the_results": {"notes": ["Through its 6 O, Fe shares an edge with 1 Pd, and corners with 6 P. Through its 4 O, Pd shares edges with 2 Fe, and corners with 4 P. Through its 4 O, each P shares corners with 3 Fe, 1 Pd and 1 P (P–O–P 134°).", "The formation energy is relative to Fe's fitted energy, fcc Pd (ferromagnetic in r²SCAN, unlike the real metal; the moments lower that metal by about 10 meV per Pd atom), black P (measured enthalpies usually start from red P or else from white P, which lies higher) and O₂'s fitted energy.", "The relaxed crystal is itself among the listed phases, one built by analogy with a form of CuFe₂P₄O₁₄.", "Occupations of the d shells' natural orbitals, out of 1 for each spin, with U = 2.5 eV on Fe: Fe, majority 0.99 × 5 and minority 0.21, 0.19, 0.10, 0.09 × 2."]}, "run_times": {"relaxation_and_ground_state": ["The learned potential PET-OMat, first guess at the structure, which DFT may not use (42 atoms): 16 s on 4 vCPUs (AMD EPYC).", "r²SCAN+U single point, 23 runs (spin-polarised): from 12 s (42 atoms, 18 k-points, light settings) to 1.9 min (84 atoms, 40 k-points) on 16 vCPUs (AMD EPYC), summing to 12 min.", "r²SCAN+U single point (42 atoms, 18 k-points, light settings): 37 s on 4 vCPUs (AMD EPYC).", "r²SCAN+U relaxation (42 atoms, 18 k-points, spin-polarised, 8 steps): 32 s on 16 vCPUs (AMD EPYC).", "r²SCAN+U single point with band energies, 2 runs (84 atoms, 40 k-points, spin-polarised): 3.5 min (bands at 34 k-points) and 4.7 min (bands at 35 k-points) on 16 vCPUs (AMD EPYC).", "Together these used 5.6 vCPU-hours."]}}